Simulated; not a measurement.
{"formula": "CsSc(SeO3)2", "space_group": "Pnma", "property": "relaxed structure and ground state", "method": {"name": "r²SCAN+D3", "program": "dft", "in_general": "The crystal is relaxed with density functional theory in a plane-wave PAW code, using r²SCAN+D3, with spin. That is r²SCAN, a meta-GGA functional, with the D3(BJ) correction for dispersion forces. DFT starts from a learned potential's guess (PET-MAD or PET-OMat) where that lies near the starting structure, and from the starting structure too where the guess goes far. A few collinear magnetic orders are tried wherever a moment survives, and the relaxation keeps the starting symmetry unless such an order lowers it. All this is at 0 K, for perfectly ordered crystals, without zero-point energy, spin–orbit coupling or a Hubbard U. D3 adds an attraction between pairs of atoms, whose strength goes by their elements and their numbers of neighbours. It is used with Becke–Johnson damping and without its three-body term. D4 has one, but its pair terms differ too, since they depend on charges and have other fitted numbers. In the binding between layers, chains or molecules, that difference outweighed the triples in about half of 38 crystals that we compared. For some elements the pairs' strength can change abruptly with the number of neighbours, which put steps of up to 75 meV per atom in the energies of their measured crystals as we scaled the cells. Such steps turned up with Cr, Mn, Fe, Co, Ni, Ge, Mo, Tc, Ru, Pd, In, Sn, W, Re, Tl and Pb, though seldom with some of them."}, "values": {"volume_Å3_per_atom": 16.92, "density_g_per_cm3": 4.24, "formation_energy_eV_per_atom": -1.918, "band_gap_eV": 4.75, "least_direct_gap_eV": 4.78, "magnetic_order": "none"}, "structure": {"cell": {"a": 17.429, "b": 5.621, "c": 6.911}, "sites": [["Cs", "4c", 0.1089, 0.25, 0.1337], ["Sc", "4c", 0.3711, 0.25, 0.1567], ["Se", "4c", 0.0302, 0.25, 0.6123], ["Se", "4c", 0.252, 0.25, 0.6024], ["O", "4c", 0.3186, 0.25, 0.4236], ["O", "4c", 0.4325, 0.25, 0.8868], ["O", "8d", 0.0501, 0.0136, 0.7581], ["O", "8d", 0.1968, 0.0161, 0.5346]], "relaxed_in": "r²SCAN+D3", "starting_structure": "a measured one from the Crystallography Open Database", "before_relaxation": {"space_group": "Pnma", "cell": {"a": 17.48, "b": 5.604, "c": 6.992}, "sites": [["Cs", "4c", 0.1062, 0.25, 0.1306], ["Sc", "4c", 0.3698, 0.25, 0.1471], ["Se", "4c", 0.0311, 0.25, 0.6101], ["Se", "4c", 0.2518, 0.25, 0.5848], ["O", "4c", 0.3151, 0.25, 0.407], ["O", "4c", 0.4344, 0.25, 0.8851], ["O", "8d", 0.0524, 0.0128, 0.7529], ["O", "8d", 0.1965, 0.0184, 0.5241]]}}, "measured": ["Measured at 298 K: a = 17.480 Å, b = 5.604 Å and c = 6.992 Å (Song and Ok, Inorganic Chemistry, 2015; COD 4342921). The relaxed volume is 1.1% smaller. In the measured cell, the relaxed fractional coordinates put every atom within 0.14 Å of its measured place."], "notes_on_the_results": {"notes": ["Relaxed CsSc(SeO₃)₂: space group Pnma, 40 atoms in the primitive cell, 16.92 Å³ per atom, 4.24 g/cm³", "Neighbours: Cs has 12 O at 3.09 to 3.77 Å and 3 Se (1 at 3.58 and 2 at 3.72 Å) [1 more Se at 3.86 Å]. Sc has 6 O at 2.06 to 2.15 Å [ScO₆ octahedron, angles 86 to 96°]. Se1 has 3 O at 1.70 Å and 1 Cs at 3.58 Å. Se2 has 3 O at 1.70 Å and 2 Cs at 3.72 Å. O1, O2 and O3 have 1 Se at 1.70 Å, 1 Sc at 2.06 to 2.15 Å (Se–O–Sc 119 to 163°) and 2 Cs at 3.09 to 3.41 Å. O4 has 1 Se at 1.70 Å, 1 Sc at 2.09 Å (Se–O–Sc 140°) and 2 Cs at 3.43 and 3.77 Å.", "Formation energy: −1.918 eV per atom, from bcc Cs (space group Im-3m), hcp Sc (space group P6_3/mmc, ferromagnetic in r²SCAN+D3, unlike the real metal; the moments lower it by about 40 meV per atom), trigonal Se (space group P3_121) and O₂ molecules.", "Magnetism: no moments survive from a start with parallel spins.", "Band gap (r²SCAN+D3): 4.75 eV, indirect, from a point near k = (0, 0.22, 0.28) to the zone-boundary point k = (0, 0.5, 0.5). The least direct gap is 4.78 eV, at a point near k = (0, 0, 0.21). Here k is in the reciprocal axes of the conventional cell."]}, "run_times": {"this_calculation": ["The learned potential PET-MAD, first guess at the structure, which DFT may not use (40 atoms): 14 s on 4 vCPUs (AMD EPYC).", "r²SCAN+D3 single point, 2 runs (40 atoms): 17 s (16 k-points, spin-polarised) and 21 s (72 k-points) on 16 vCPUs (AMD EPYC).", "r²SCAN+D3 relaxation (40 atoms, 16 k-points, 6 steps): 28 s on 16 vCPUs (AMD EPYC).", "r²SCAN+D3 single point with band energies, 5 runs (40 atoms, 16 k-points): from 8 s (bands at 5 k-points) to 26 s (bands at 35 k-points) on 16 vCPUs (AMD EPYC), summing to 81 s.", "s-dftd3, D3 dispersion energies at several volumes (40 atoms): 1 s on 4 vCPUs (AMD EPYC).", "Together these used 40 vCPU-minutes."]}}